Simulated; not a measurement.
{"formula": "Ba12FeSi3S20", "space_group": "Pm", "property": "altermagnetism and spin splitting", "method": {"name": "r²SCAN+rVV10", "program": "dft", "known_error": "Its classing of a given order agreed with a second analysis for all 137 antiferromagnets in our tests, so it is as sure as the calculated order and structure."}, "notes": ["The remaining notes are on the crystal's structure and ground state.", "Without a U, the gap in r²SCAN+rVV10 of a compound with moments on an open d shell can be several times too narrow.", "r²SCAN+rVV10 can choose the wrong magnetic order, or give one to a crystal that really has none."], "values": {"is_altermagnet": false, "largest_spin_moment_within_a_sphere_μB": 3.29}, "structure": {"cell": {"a": 8.536, "b": 9.531, "c": 11.88, "beta": 91.11}, "sites": [["Ba", "1a", 0, 0, 0], ["Ba", "1a", 0.2923, 0, 0.4903], ["Ba", "1b", 0.4936, 0.5, 0.4511], ["Ba", "1b", 0.7765, 0.5, 0.9513], ["Ba", "2c", 0.3134, 0.273, 0.792], ["Ba", "2c", 0.4733, 0.2294, 0.1582], ["Ba", "2c", 0.8011, 0.2374, 0.6514], ["Ba", "2c", 0.9656, 0.2696, 0.2947], ["Fe", "1a", 0.7049, 0, 0.3831], ["Si", "1a", 0.5808, 0, 0.8753], ["Si", "1b", 0.0811, 0.5, 0.5718], ["Si", "1b", 0.1962, 0.5, 0.0706], ["S", "1a", 0.0641, 0, 0.7252], ["S", "1a", 0.2095, 0, 0.2382], ["S", "1a", 0.3691, 0, 0.9643], ["S", "1a", 0.5362, 0, 0.6989], ["S", "1a", 0.7581, 0, 0.2007], ["S", "1a", 0.9223, 0, 0.4865], ["S", "1b", 0.0383, 0.5, 0.748], ["S", "1b", 0.2398, 0.5, 0.2472], ["S", "1b", 0.406, 0.5, 0.9804], ["S", "1b", 0.5672, 0.5, 0.71], ["S", "1b", 0.7101, 0.5, 0.2058], ["S", "1b", 0.8693, 0.5, 0.4785], ["S", "2c", 0.0756, 0.3143, 0.0275], ["S", "2c", 0.2007, 0.3142, 0.5308], ["S", "2c", 0.5799, 0.1952, 0.4217], ["S", "2c", 0.7019, 0.1852, 0.918]], "relaxed_in": "r²SCAN+rVV10", "starting_structure": "a calculated one from the Materials Project"}, "ground_state": {"method": "r²SCAN+rVV10", "program": "dft", "energy_above_hull_meV_per_atom": 4, "magnetic_order": "antiferromagnetic"}, "notes_on_the_results": {"notes": ["In the calculated order, spins are parallel out to 8.54 Å, and opposed in all of the Fe–Fe pairs at 9.53 Å and in none at 11.88 Å. The real crystal's pattern can be another.", "It isn't an altermagnet, since a translation takes one spin's atoms to the other's, which makes the two spins' bands the same at every k-point. None of the orders that were searched is one."]}}